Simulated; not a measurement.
{"formula": "SrRhSn3", "space_group": "I4mm", "property": "relaxed structure and formation energy", "method": {"name": "r²SCAN", "program": "dft", "known_error": "On alloys and other crystals with few anions or none in our tests, it missed measured formation enthalpies by 0.05 eV per atom and volumes by 1.5% on average. Its competing phases and elements may have used one too. Put on one zero, their energies agreed within 0.13 meV per atom in nine of ten, but about one magnetic run in fifty ended in another state."}, "notes": ["A learned potential took the relaxation's first steps, and DFT finished it. No distortion of lower symmetry was looked for, except any that an order of spins or orbitals brings, so the crystal may be unstable against one.", "The values with spin–orbit coupling rest on a further run, with no atom moved. All the others leave it out.", "The hull is built from a list of measured and predicted phases of these elements, in the same method. Most of those were relaxed by a learned potential and then loosely by DFT, which in a few left the potential's cell as it was.", "In our tests the cohesive energies of 22 transition metals missed by 0.4 eV per atom on average, and a compound carries its elements' errors in proportion.", "The states at the Fermi level are averaged over about 0.1 eV.", "A label such as Sn1 counts that element's sites, in the structure's order.", "The formation energy is relative to fcc Sr (ferromagnetic in r²SCAN, unlike the real metal; the moments lower that metal by about 8 meV per Sr atom), fcc Rh and grey Sn.", "Our list of phases has no other structure of this formula, so none was compared.", "r²SCAN puts grey tin, the reference for Sn, about 0.1 eV per atom too far below white tin, the metal (against the real difference in Mehl et al., arXiv:2010.07168). So a metal's formation energy can be about 0.1 eV too high for each Sn atom, as our fit to measured intermetallics also finds, with a wide scatter. That changes its energy above the hull only where elemental Sn is a competing phase."], "structure": {"cell": {"a": 4.812, "c": 11.085}, "sites": [["Sr", "2a", 0, 0, 0], ["Rh", "2a", 0, 0, 0.3459], ["Sn", "2a", 0, 0, 0.5756], ["Sn", "4b", 0, 0.5, 0.2501]], "relaxed_in": "r²SCAN", "before_relaxation": {"source": "a calculated one from the Alexandria database", "space_group": "I4mm", "cell": {"a": 4.848, "c": 11.157}, "sites": [["Sr", "2a", 0, 0, 0], ["Rh", "2a", 0, 0, 0.3471], ["Sn", "2a", 0, 0, 0.5771], ["Sn", "4b", 0, 0.5, 0.2508]]}}, "values": {"formation_energy_eV_per_atom": -0.591, "energy_above_hull_meV_per_atom": 8, "cohesive_energy_eV_per_atom": 3.99, "band_gap_eV": 0.0, "states_at_fermi_level_per_eV_per_atom": 0.35, "unenhanced_sommerfeld_coefficient_mJ_per_K2_per_mol_of_atoms": 0.83, "density_g_per_cm3": 7.07, "volume_Å3_per_atom": 25.66, "magnetic_order": "none", "formation_energy_with_spin_orbit_eV_per_atom": -0.589, "band_gap_with_spin_orbit_eV": 0.0, "states_at_fermi_level_with_spin_orbit_per_eV_per_atom": 0.36, "dimensions_of_bonding": 3, "is_polar": true, "nearest_neighbours_Å": {"Rh–Sn": 2.55, "Sr–Sn": 3.5}, "neighbours": {"Sr": "12 Sn (4 at 3.50 and 8 at 3.67 Å) and 5 Rh (4 at 3.81 and 1 at 3.83 Å)", "Rh": "5 Sn (1 at 2.55 and 4 at 2.63 Å) and 5 Sr (4 at 3.81 and 1 at 3.83 Å)", "Sn1": "1 Rh at 2.55 Å, 4 Sn at 3.09 Å and 4 Sr at 3.50 Å", "Sn2": "2 Rh at 2.63 Å (132° apart), 6 Sn (2 at 3.09 and 4 at 3.40 Å) and 4 Sr at 3.67 Å [distorted cuboctahedron]"}, "lowest_mixture_of_other_formulas": [{"formula": "SrRh4Sn6", "space_group": "I-42m", "share_of_atoms": 0.55, "formation_energy_eV_per_atom": -0.594, "structure_is_from": "OQMD"}, {"formula": "SrSn2", "space_group": "P6_3mc", "share_of_atoms": 0.45, "formation_energy_eV_per_atom": -0.604, "structure_is_by_analogy": true}], "energy_above_that_mixture_meV_per_atom": 8}, "notes_on_the_results": {"notes": ["The relaxed crystal is itself among the listed phases, one from Alexandria.", "No lower state came from starting with parallel or opposed spins."]}, "run_times": {"relaxation_and_ground_state": ["The learned potential PET-MAD, first guess at the structure, which DFT may not use (5 atoms): 12 s on 4 vCPUs (Intel Xeon).", "r²SCAN single point, 7 runs: from 7 s (5 atoms, 256 k-points, light settings) to 24 s (10 atoms, 128 k-points, spin-polarised, light settings) on 4 vCPUs (AMD EPYC), summing to 99 s.", "r²SCAN single point (10 atoms, 128 k-points, spin-polarised, light settings): 11 s on 16 vCPUs (AMD EPYC).", "r²SCAN relaxation (5 atoms, 288 k-points, 5 steps): 15 s on 4 vCPUs (AMD EPYC).", "r²SCAN relaxation (5 atoms, 800 k-points, 4 steps): 12 s on 16 vCPUs (AMD EPYC).", "r²SCAN single point with band energies (5 atoms, 400 k-points, bands at 153 k-points): 29 s on 4 vCPUs (AMD EPYC).", "r²SCAN single point with density of states (5 atoms, 147 k-points, 1,176-point k-mesh for the density of states): 16 s on 4 vCPUs (AMD EPYC).", "r²SCAN+SOC single point with density of states (5 atoms, 147 k-points, 1,176-point k-mesh for the density of states): 18 s on 16 vCPUs (AMD EPYC).", "Together these used 22 vCPU-minutes."]}}